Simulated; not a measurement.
{"formula": "Fe2MnSi", "space_group": "Fm-3m", "property": "relaxed structure and ground state", "method": {"name": "PBE+D3", "program": "dft", "in_general": "The crystal is relaxed with density functional theory in a plane-wave PAW code, using PBE+D3, with spin. That is PBE, a GGA functional, with the D3(BJ) correction for dispersion forces. DFT starts from a learned potential's guess (PET-MAD or PET-OMat) where that lies near the starting structure, and from the starting structure too where the guess goes far. A few collinear magnetic orders are tried wherever a moment survives, and the relaxation keeps the starting symmetry unless such an order lowers it. All this is at 0 K, for perfectly ordered crystals, without zero-point energy, spin–orbit coupling or a Hubbard U."}, "caution": "Some of these results are doubtful; see the notes after them.", "values": {"volume_Å3_per_atom": 10.63, "density_g_per_cm3": 7.61, "formation_energy_eV_per_atom": -0.422, "band_gap_eV": 0.0, "magnetic_order": "antiferromagnetic", "net_spin_moment_μB_per_formula_unit": 0.0, "largest_atomic_spin_moment_μB": 2.4}, "structure": {"cell": {"a": 5.54}, "sites": [["Fe", "8c", 0.25, 0.25, 0.25], ["Mn", "4a", 0, 0, 0], ["Si", "4b", 0.5, 0.5, 0.5]], "relaxed_in": "PBE+D3", "starting_structure": "a calculated one from the Materials Project", "before_relaxation": {"space_group": "Fm-3m", "cell": {"a": 5.547}, "sites": [["Fe", "8c", 0.25, 0.25, 0.25], ["Mn", "4a", 0, 0, 0], ["Si", "4b", 0.5, 0.5, 0.5]]}}, "notes_on_the_results": {"notes": ["Relaxed Fe₂MnSi: space group Fm-3m, 4 atoms in the primitive cell, 10.63 Å³ per atom, 7.61 g/cm³", "Neighbours: Fe has 4 Mn at 2.40 Å, 4 Si at 2.40 Å and 6 Fe at 2.77 Å. Mn has 8 Fe at 2.40 Å and 6 Si at 2.77 Å. Si has 8 Fe at 2.40 Å and 6 Mn at 2.77 Å. The shortest Mn–Mn distance is 3.92 Å and Si–Si 3.92 Å.", "Formation energy: −0.422 eV per atom, from ferromagnetic bcc Fe (space group Im-3m), antiferromagnetic γ-Mn (space group I4/mmm, not its usual form) and Si (space group Fd-3m).", "Magnetism: antiferromagnetic, with no net moment. Spins are opposed in 1/4 of the Fe–Mn pairs at 2.40 Å and in half of the Fe–Fe pairs at 2.77 Å. The moments within atomic spheres, whose radii are about 0.4 of each atom's shortest bond and so grow with it, are Fe ±0.56, Mn ±2.40 μB.", "This is the lowest state found from 14 collinear starts. On the structure relaxed from parallel spins, rougher runs with fewer k-points give the states these energies in meV per Fe or Mn atom, by the share of Mn–Mn pairs that are opposed: this order (half at 3.91 Å and all at 5.54 Å), −5.6; parallel, 0; half at 3.91 Å and 2/3 at 5.54 Å, +12.8; 2/3 at 3.91 Å and none at 5.54 Å, +29. With each relaxed and with the full k-points, this state lies 9.1 meV per Fe or Mn atom below parallel spins. The list leaves out the state without moments, which lies at +295.", "This order shifts atoms by up to 0.02 Å, which is averaged out in the structure above.", "Band gap (PBE+D3): none, so it is a metal. The density of states at the Fermi level, averaged over about 0.1 eV, is 0.79 per eV per atom."]}, "run_times": {"this_calculation": ["PBE+D3 single point, 15 runs: from 3 s (4 atoms, 9×9×9 k-mesh, light settings) to 16 s (8 atoms, 972 k-points, spin-polarised) on 4 vCPUs (Intel Xeon), summing to 1.8 min.", "PBE+D3 single point, 2 runs (spin-polarised): 7 s (8 atoms, 2,916 k-points) and 10 s (16 atoms, 540 k-points) on 16 vCPUs (AMD EPYC).", "PBE+D3 relaxation, 3 runs (4 atoms, spin-polarised): from 6 s (1,024 k-points, 5 steps) to 12 s (18×18×18 k-mesh, 2 steps) on 4 vCPUs (Intel Xeon), summing to 28 s.", "PBE+D3 relaxation, 4 runs (spin-polarised): from 4 s (8 atoms, 500 k-points, 5 steps) to 16 s (16 atoms, 210 k-points, 9 steps) on 16 vCPUs, summing to 34 s.", "PBE+D3 single point, 3 runs (spin-polarised, light settings): from 4 s (4 atoms, 9×9×9 k-mesh) to 20 s (8 atoms, 512 k-points) on 4 vCPUs (Intel Xeon), summing to 29 s.", "PBE+D3 single point (16 atoms, 256 k-points, spin-polarised, light settings): 8 s on 16 vCPUs (AMD EPYC).", "PBE+D3 single point with band energies (8 atoms, 2,916 k-points, bands at 266 k-points, spin-polarised): 10 s on 16 vCPUs (AMD EPYC).", "s-dftd3, D3 dispersion energies at several volumes (4 atoms): 1 s on 4 vCPUs (Intel Xeon).", "Together these used 29 vCPU-minutes."]}}